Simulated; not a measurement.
{"formula": "Mg3Al2Si3O12", "space_group": "Ia-3d", "property": "an insulator's optical gap, which is its quasiparticle gap less the exciton's binding", "method": {"name": "G₀W₀ with the Bethe–Salpeter equation, starting from the crystal as relaxed in r²SCAN", "program": "dft", "as_run": ["Optical gap by G₀W₀ and the Bethe–Salpeter equation, in the DFT code, from r²SCAN's states on its structure from r²SCAN. Spin–orbit coupling, phonons and the ions' screening are left out."], "by_quantity": ["optical gap: G₀W₀ and the Bethe–Salpeter equation, for the lowest exciton, which may be dark or indirect"], "in_general": "The lowest singlet exciton's binding energy is taken off G₀W₀'s gap from r²SCAN, which copper can make 1 eV too low. Spin–orbit coupling, phonons and the ions' screening are left out. The result missed 45 measured optical gaps above 3 eV by 0.4 eV on average, against HSE06's 0.8. It was 0.3 eV too high in d⁰ and f⁰ oxides under 5 eV, probably partly because our basis is incomplete, and averaged 0.3 too low above 5 eV. The DFT code calculates the quasiparticle levels and solves the equation. Our own scripts extrapolate both in k-points and basis, subtract the binding from the gap, and use the Wannier–Mott formula for an exciton that is too wide.", "caveats": ["Those differ slightly, which adds to the error of any difference between the runs, and can by itself fail a check.", "No parameter was fitted to measurement, but r²SCAN is G₀W₀'s usual start here because it came nearest to measured gaps in tests, which may have included this crystal."]}, "notes": ["Optical gap by G₀W₀ and the Bethe–Salpeter equation, in the DFT code, from r²SCAN's states on its structure from r²SCAN. Spin–orbit coupling, phonons and the ions' screening are left out."], "structure": {"cell": {"a": 11.449}, "sites": [["Mg", "24c", 0.125, 0, 0.25], ["Al", "16a", 0, 0, 0], ["Si", "24d", 0.375, 0, 0.25], ["O", "96h", 0.033, 0.5506, 0.3467]], "relaxed_in": "r²SCAN", "starting_structure": "a measured one from the Crystallography Open Database"}, "values": {"optical_gap_by_G₀W₀_and_the_Bethe–Salpeter_equation_in_eV": 8.02, "energy_of_the_lowest_direct_exciton_by_G₀W₀_and_the_Bethe–Salpeter_equation_in_eV": 8.07, "excess_of_the_least_direct_gap_over_the_band_gap_by_G₀W₀_before_the_exciton_in_eV": 0.06, "binding_energy_of_the_exciton_that_the_optical_gap_counts_in_eV": 0.63, "band_gap_by_G₀W₀_before_the_exciton_in_eV": 8.65, "is_found_to_have_a_dark_or_weak_lowest_exciton_with_no_bright_line_within_0.4_eV_(counted_as_no_if_its_brightness_isn't_calculated)": false}, "notes_on_the_results": {"notes": ["Band gap by G₀W₀: 8.65 eV, indirect, from H to Γ. The least direct gap is 8.70 eV, at Γ. Other k-points, in another valley or along a flat band, lie so near an edge in energy that whether the gap is direct is too close to tell. Taken at face value, the valence band is 0.03 eV lower at a point near k = (0.5, 0.1, 0) than at H. Here k is in the reciprocal axes of the conventional cell.", "On r²SCAN's bands, all moved by one shift, the equation binds the lowest singlet exciton by 0.65 eV below the least direct gap, with an electronic permittivity of 2.70 in the random-phase approximation, after numerical corrections to the 0.81 and 0.66 eV that meshes of 8 and 27 k-points give. On G₀W₀'s own levels, by a run on a coarse mesh, that becomes 0.63 eV.", "The lowest singlet (3 states alike) is dark, with an oscillator strength under 0.0001 per nm³. It sets the optical gap all the same, since it can still absorb a little, by itself or with a phonon. The first bright line lies about 224 meV above it.", "Optical gap: 8.02 eV, with a numerical error of about 0.09 eV. The binding energy is taken off the band gap, which lies a little under the least direct one."], "on_the_method": {"uncertainty_of_the_calculation": {"optical gap": "0.09 eV"}}}, "run_times": {"this_calculation": ["G₀W₀@r²SCAN quasiparticle energies with their ground state, 2 runs (80 atoms, 1,944 bands, 100 eV screening cutoff): 58 s (2 k-points) and 1.7 min (2×2×2 k-mesh) on 16 vCPUs (Intel Xeon).", "G₀W₀@r²SCAN quasiparticle energies with their ground state (80 atoms, 1 k-point, 1,944 bands, 100 eV screening cutoff): 36 s on 4 vCPUs (AMD EPYC).", "G₀W₀@r²SCAN quasiparticle energies with their ground state (80 atoms, 1 k-point, 2,105 bands, 105 eV screening cutoff): 3.8 min on 16 vCPUs (AMD EPYC).", "G₀W₀@r²SCAN quasiparticle energies with their ground state, 2 runs (80 atoms, 1 k-point): 5.2 min (3,883 bands, 165 eV screening cutoff) and 81 min (7,415 bands, 260 eV screening cutoff) on 60 vCPUs (AMD EPYC).", "r²SCAN single point with band energies, 2 runs (80 atoms, 4×4×4 k-mesh): 10 s (bands at 4 k-points) and 36 s (bands at 53 k-points) on 16 vCPUs (AMD EPYC).", "r²SCAN DFPT permittivity and Born charges with their ground state (80 atoms, 3×3×3 k-mesh): 1.8 min on 16 vCPUs (AMD EPYC).", "BSE@r²SCAN singlet and triplet excitons with their ground state and RPA screening, 3 runs (80 atoms, 78 valence and 11 conduction bands, 603 empty bands in the screening, 50 eV screening cutoff): from 78 s (2×2×2 k-mesh) to 3.3 min (3×3×3 k-mesh) on 16 vCPUs, summing to 6.8 min.", "BSE@r²SCAN singlet and triplet excitons with their ground state and RPA screening (80 atoms, 2×2×2 k-mesh, 144 valence and 37 conduction bands, 1,966 empty bands in the screening, 110 eV screening cutoff): 8.8 min on 32 vCPUs (Intel Xeon).", "BSE@G₀W₀@r²SCAN singlet exciton with its quasiparticle energies and ground state (80 atoms, 2×2×2 k-mesh, 78 valence and 11 conduction bands, 1,704 empty bands in the screening, 100 eV screening cutoff): 47 min on 16 vCPUs (Intel Xeon).", "Together these used 108 vCPU-hours."]}}